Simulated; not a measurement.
{"formula": "Zr3MnAl3Ge2", "space_group": "P-62m", "property": "orbital make-up of the electronic states", "method": {"name": "r²SCAN, with Löwdin's projections of the states", "program": "our DFT code", "known_error": "In our tests on 61 crystals, our DFT code and VASP agreed within 0.05 eV on a centre and 1 point on a share nine times in ten, but another choice of orbitals often changes a share by 10 to 60% of itself, and typically moves a centre by 0.1 eV, or by 0.3 for an early metal's d and 0.7 for a metal's p."}, "notes": ["Our DFT code projects the states on free atoms' orbitals, made orthogonal by Löwdin's method, and our own script averages over energy, so counts and shares are approximate.", "A shell's centre is the mean energy of the middle 80% of its filled states, over all its element's atoms, and its marks are the means around their 10% and 90% points. Its count includes its share of the bonds, so a formally empty shell has one too.", "Energies are from the Fermi level, and states are counted down to −12 eV, or −17 for Zr 4d, Al 3p, Ge 4s and Ge 4p. A shell may have gaps between its marks, so its centre is a mean and needn't be a level. Weight in a distant band can pull a mark far out, and the centre too.", "Densities of states are of both spins, and are converged to about 5%, except beside narrow peaks and in dips. Those at the Fermi level are averaged over about 0.1 eV, so beside a steep edge they take in its tail.", "The rest of the states lies in shells that aren't named, such as most elements' outer s, or in no orbital, as between the atoms. Most metals' empty p shells aren't projected on, so their neighbours' counts and shares take in part of that weight.", "The remaining notes are on the crystal's structure and ground state.", "r²SCAN can give a metal moments that are too large, or that the real one lacks, and can choose the wrong order."], "structure": {"cell": {"a": 6.678, "c": 4}, "sites": [["Zr", "3f", 0.4012, 0, 0], ["Mn", "1a", 0, 0, 0], ["Al", "3g", 0.7681, 0, 0.5], ["Ge", "2d", "1/3", "2/3", 0.5]], "relaxed_in": "r²SCAN", "starting_structure": "a calculated one from the Alexandria database"}, "values": {"filled_shells": {"Zr 4d": {"electrons_per_atom": 3.2, "centre_eV": -2.56, "lower_mark_eV": -6.3, "upper_mark_eV": -0.6}, "Mn 3d": {"electrons_per_atom": 6.0, "centre_eV": -1.86, "lower_mark_eV": -3.4, "upper_mark_eV": -0.5}, "Al 3p": {"electrons_per_atom": 2.2, "centre_eV": -3.96, "lower_mark_eV": -8.8, "upper_mark_eV": -1.3}, "Ge 4s": {"electrons_per_atom": 1.2, "centre_eV": -9.85, "lower_mark_eV": -11.1, "upper_mark_eV": -5.5}, "Ge 4p": {"electrons_per_atom": 3.1, "centre_eV": -3.8, "lower_mark_eV": -6.5, "upper_mark_eV": -1.7}}, "states_at_the_fermi_level_per_eV_per_atom": 0.4, "mean_states_per_eV_per_atom_in_ranges_from_the_fermi_level": {"−1.5 to 0 eV": 0.5, "−0.3 to 0 eV": 0.38, "0 to 0.3 eV": 0.65, "0 to 1.5 eV": 0.62}, "shares_at_the_fermi_level_percent": {"Zr 4d": 57, "Mn 3d": 23, "Al 3p": 10, "Ge 4p": 4, "the rest": 7}, "states_at_the_fermi_level_per_eV_per_atom_of_its_element": {"Zr 4d": 0.67, "Mn 3d": 0.81, "Al 3p": 0.11, "Ge 4s": 0.005, "Ge 4p": 0.063}}, "ground_state": {"method": "r²SCAN", "program": "our DFT code", "energy_above_hull_meV_per_atom": 70, "magnetic_order": "antiferromagnetic"}, "notes_on_the_results": {"notes": ["Within 1.5 eV of the Fermi level the density of states, per eV and atom and averaged over about 0.1 eV, is highest (0.94) at the lower end of that range. Within 1.5 eV of the Fermi level it is lowest (0.24) at −0.60 eV."]}, "run_times": {"this_property": ["Our DFT code, r²SCAN single point with density of states (18 atoms, 7×7×7 k-mesh, 13×13×13 k-mesh for the density of states, spin-polarised): 3.5 min on 16 vCPUs (AMD EPYC)."]}}